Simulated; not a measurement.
{"formula": "Sr2LaNpP4", "space_group": "P2/m", "property": "Mössbauer parameters", "of": {"nucleus": "237Np"}, "method": {"name": "r²SCAN+rVV10", "program": "dft", "known_error": "In our tests its isomer shifts missed 6 measured ones by 6 mm/s on average, of a range of 92."}, "notes": ["The parameters are for atoms at rest. They are calculated with harder PAW data than usual. Velocities are for the γ ray of 59.54 keV. The coupling is eQVzz, for the ground level's tabulated quadrupole moment Q of +3886 mb (Stone, IAEA, INDC(NDS)-0833, 2021).", "The isomer shift is against NpAl₂, from the density at the nucleus by a straight line that is fitted to the measured shifts of 6 sites. So few sites, of which only one is in a metal, make the known error itself unsure. The one of Np(VI) was missed by 16 mm/s when it was left out of the fit. We haven't compared this nucleus's calculated couplings with measured ones.", "Spin–orbit coupling is left out, which can move the gradients at and beside Np. In our tests it moved some heavy elements' by next to nothing, and Bi's in Bi₂Se₃ by over half.", "The gradients are those of the magnetic state, whose order, uneven filling of the orbitals or slight distortion can give a site a gradient or an asymmetry that the structure's symmetry forbids.", "The remaining notes are on the crystal's structure and ground state.", "A partly filled 5f shell has several states in r²SCAN, and a calculation can end in one that is up to 0.1 eV per atom above the lowest, with another gap and another ranking of the magnetic orders. In our tests, r²SCAN's volumes for metals with moments on uranium, plutonium or americium ran from 6% too small to 15% too large.", "The ground state's moments on neptunium are the spins alone, without the orbital moments that spin–orbit coupling brings. The real moments on neptunium, and their order, may be quite different, and in many such metals they vanish.", "DFT can miss strong correlation in the 5f bands of neptunium, so the real states at the Fermi level may be quite different.", "r²SCAN+rVV10 can give a metal moments that are too large, or that the real one lacks, and can choose the wrong order."], "values": {"sites": {"Np": {"isomer_shift_mm_per_s": -9, "quadrupole_coupling_mm_per_s": null}}}, "structure": {"cell": {"a": 7.306, "b": 4.234, "c": 7.355, "beta": 109.22}, "sites": [["Sr", "1a", 0, 0, 0], ["Sr", "1e", 0.5, 0.5, 0], ["La", "1f", 0, 0.5, 0.5], ["Np", "1g", 0.5, 0, 0.5], ["P", "2m", 0.2633, 0, 0.7225], ["P", "2n", 0.2776, 0.5, 0.2841]], "relaxed_in": "r²SCAN+rVV10", "starting_structure": "a calculated one from the Alexandria database"}, "ground_state": {"method": "r²SCAN+rVV10", "program": "dft", "energy_above_hull_meV_per_atom": 68, "magnetic_order": "antiferromagnetic"}, "notes_on_the_results": {"notes": ["At Np the calculation gives a quadrupole coupling eQVzz of +12.19 mm/s, from Vzz = +6.23 at 70° to its shortest bond (to P) and η = 0.37, with Vzz in 10²¹ V/m².", "No quadrupole coupling is given as a value, since the f shell may be partly filled, and this calculation can't be relied on for which of its orbitals are filled.", "No hyperfine field is given, since at Np it usually comes mostly from the 5f electrons' orbital moment, which needs spin–orbit coupling."]}, "run_times": {"this_property": ["r²SCAN+rVV10 single point with electric field gradients, 2 runs (16 atoms, spin-polarised, 800 eV cutoff): 5.8 min (216 k-points) and 10 min (486 k-points) on 16 vCPUs (Intel Xeon)."]}}